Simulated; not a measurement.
{"conductor": "W (bcc)", "boundary": "Σ39 (752)[-111] symmetric tilt boundary", "disorientation_deg": 32.2, "series": ["The resistance of grain boundaries in W (bcc): symmetric tilt about [-111]", "The resistance of the Σ39 (752)[-111] symmetric tilt boundary in cubic conductors"], "method": "Landauer transmission at zero bias between two semi-infinite perfect crystals, from plane-wave PAW DFT in our DFT code, in r²SCAN, PBEsol, LAK (the meta-GGA of Lebeda, Aschebrock and Kümmel) and PBEsol+SOC (with spin–orbit coupling), all on one structure. The junction's potential comes from a slab of 153 atoms, with about 15 Å or more of each crystal, k-points that span 38 Å or more, a Gaussian smearing of 0.1 eV and no search for lower electronic states. Each crystal's potential comes from a bulk run of its own. The plane waves fade out smoothly around 330 eV in r²SCAN, 330 eV in PBEsol, 570 eV in LAK and 330 eV in PBEsol+SOC. The conductance per area, G, is averaged over the electrons' energies at 300 K, with the atoms at rest, and is summed over 941 inequivalent k-points in r²SCAN, which the program refined. With G₁ and G₂ the perfect crystals' ballistic conductances, the specific resistance is 1/G − (1/G₁ + 1/G₂)/2, a formula that takes the arriving electrons' directions to be randomised. 1 fΩ m² is 10⁻¹⁵ Ω m². In r²SCAN, PBEsol, LAK and PBEsol+SOC we left out the program's second self-consistent run, at 300 K and on refined k-points.", "structure_found_by": "The clean boundary is flat, ordered and at 0 K. 1,676 trials on interatomic potentials, ranked by the learned potential PET-MAD, proposed its forms. r²SCAN relaxed the best in a periodic bicrystal, whose boundaries are about 13 Å apart, and this is the lowest that ended soundly, or the simplest that ties with it. It was then set between two perfect crystals at r²SCAN's lattice, which were held at the offset of that bicrystal's grains, and r²SCAN relaxed the 25 Å between them again, in a slab with about 7 Å or more of each.", "tests": "On 15 ordered grain boundaries in 11 conductors, 25 Å of each crystal in the slab changed the resistance by at most 0.5%. Relaxing a region about 10 Å thicker around each of those boundaries changed its resistance by at most 2%. As a second code, SIESTA with TBtrans repeated 200 of our smaller ordered boundaries in PBEsol, on the same structures and by the same formula. Of those, 95 had a guest, and 183 were drawn at random. It gave no result on 2 more. Our DFT code's whole resistance differed from SIESTA's by a median 1.3%, and by at most 20%.", "lab_check": "This method missed its lab check. As a share of what measured polycrystals show for each boundary crossed, which is itself uncertain by up to twofold, the median resistance of clean coincidence boundaries was about 90% in Al, 20% in Cu and 20% in Ni. Against less certain measurements it was about 50% in Au and 80% in Mo. Aluminium's coherent twin resisted 9 times as much as in its one measurement, in each of two programs. Earlier studies by this method missed too, as real boundaries in bulk metals resisted more than the calculated ones.", "results": {"r²SCAN": {"specific_resistance_fOhm_m2": 1.36, "conductance_per_fOhm_m2": 0.3887, "perfect_crystal's_ballistic_conductance_per_fOhm_m2": 0.827, "percent_of_channels_reflected": 53.0, "program's_estimate_of_the_k_sum's_error_in_the_conductance_percent": 0.8}, "PBEsol": {"specific_resistance_fOhm_m2": 1.23, "conductance_per_fOhm_m2": 0.4291, "perfect_crystal's_ballistic_conductance_per_fOhm_m2": 0.911, "percent_of_channels_reflected": 52.9, "program's_estimate_of_the_k_sum's_error_in_the_conductance_percent": 0.8}, "LAK": {"specific_resistance_fOhm_m2": 1.7, "conductance_per_fOhm_m2": 0.3242, "perfect_crystal's_ballistic_conductance_per_fOhm_m2": 0.722, "percent_of_channels_reflected": 55.1, "program's_estimate_of_the_k_sum's_error_in_the_conductance_percent": 0.8}, "PBEsol+SOC": {"specific_resistance_fOhm_m2": 1.44, "conductance_per_fOhm_m2": 0.3652, "perfect_crystal's_ballistic_conductance_per_fOhm_m2": 0.773, "percent_of_channels_reflected": 52.7, "program's_estimate_of_the_k_sum's_error_in_the_conductance_percent": 0.9}}, "range_across_methods_as_percent_of_their_mean": 32.5, "resistivity_that_one_such_boundary_across_a_line_every_10_nm_would_add_uOhm_cm": {"r²SCAN": 13.6, "PBEsol": 12.3, "LAK": 17.0, "PBEsol+SOC": 14.4}, "copper_calculated_likewise": {"boundary": "Σ5 (210)[001] symmetric tilt boundary", "specific_resistance_fOhm_m2": {"r²SCAN": 0.142, "PBEsol": 0.14, "LAK": 0.146}, "this_boundary's_over_that": {"r²SCAN": 9.6, "PBEsol": 8.8, "LAK": 12}}, "the_boundary": {"about": "In r²SCAN, for the clean boundary in the periodic bicrystal. A bond joins atoms within 3.83 Å. An atom is disturbed if its neighbours lie, as a root mean square, over a tenth of the shortest bond from their places in either grain.", "lattice_constants_A": [3.169, 3.169, 3.169], "energy_J_m2": 2.731, "excess_volume_A3_per_A2": 0.32, "repeat's_area_A2": 44.3, "the_boundary's_plane_is": "no mirror or glide plane", "disturbed_atoms_per_nm2": 29.3, "net_bonds_missing_per_nm2": 9.0, "shortest_distances_A": {"bicrystal": {"W–W": 2.47}, "bulk": {"W–W": 2.74}}}, "its_electrons": {"method": "r²SCAN", "percent_reflected_at_0.15_eV_below_the_Fermi_level_at_it_and_0.15_eV_above": [52, 53, 55], "least_and_most_Bader_charge_e": {"between_the_crystals": {"W": [-0.17, 0.14]}, "in_the_lower_crystal": {"W": 0.01}}}, "structure": {"repeat_in_the_plane_A": [[2.7444, 0.0, 0.0], [0.0, 16.1587, 0.0]], "lower_crystal": {"fills_the_heights_below_A": 0.216, "vectors_A": [[2.7444, 0.0, 0.0], [0.0, 16.1587, 0.0], [0.9148, -6.8364, 0.3588]], "atoms_A": [["W", 1.618, 2.386, 6.495]]}, "atoms_between_A": [["W", 2.537, 5.49, 0.397], ["W", 0.7, 14.815, 0.748], ["W", 1.616, 7.972, 1.109], ["W", 2.531, 1.142, 1.467], ["W", 0.7, 10.454, 1.825], ["W", 1.617, 3.625, 2.192], ["W", 2.53, 12.946, 2.535], ["W", 0.705, 6.108, 2.912], ["W", 1.62, 15.438, 3.257], ["W", 2.534, 8.59, 3.624], ["W", 0.707, 1.773, 3.987], ["W", 1.617, 11.077, 4.333], ["W", 2.54, 4.252, 4.717], ["W", 0.708, 13.568, 5.038], ["W", 1.621, 6.726, 5.433], ["W", 2.535, 16.067, 5.764], ["W", 0.704, 9.203, 6.127], ["W", 1.622, 2.405, 6.513], ["W", 2.525, 11.696, 6.837], ["W", 0.717, 4.871, 7.246], ["W", 1.621, 14.184, 7.519], ["W", 2.543, 7.337, 7.955], ["W", 0.71, 0.545, 8.262], ["W", 1.604, 9.823, 8.613], ["W", 2.547, 3.051, 9.081], ["W", 0.685, 12.318, 9.361], ["W", 1.656, 5.475, 9.784], ["W", 2.545, 14.787, 9.952], ["W", 0.744, 7.975, 10.474], ["W", 1.621, 1.214, 10.757], ["W", 2.388, 10.393, 11.061], ["W", 0.737, 3.619, 11.772], ["W", 1.603, 12.928, 11.937], ["W", 2.678, 6.199, 12.216], ["W", 0.788, 15.46, 12.264], ["W", 0.37, 10.781, 13.454], ["W", 2.193, 1.521, 13.516], ["W", 1.143, 8.215, 13.853], ["W", 0.053, 14.95, 14.564], ["W", 1.936, 5.655, 14.645], ["W", 1.164, 12.539, 15.157], ["W", 0.291, 3.232, 15.318], ["W", 2.078, 10.019, 15.829], ["W", 1.119, 0.768, 16.13], ["W", 0.211, 7.551, 16.416], ["W", 2.013, 14.397, 16.965], ["W", 1.13, 5.071, 17.16], ["W", 0.219, 11.887, 17.63], ["W", 2.043, 2.607, 17.898], ["W", 1.142, 9.393, 18.298], ["W", 0.205, 0.125, 18.667], ["W", 2.041, 6.923, 18.97], ["W", 1.122, 13.772, 19.421], ["W", 0.21, 4.45, 19.696], ["W", 2.043, 11.267, 20.11], ["W", 1.123, 1.978, 20.434], ["W", 0.219, 8.782, 20.8], ["W", 2.036, 15.647, 21.177], ["W", 1.128, 6.308, 21.503], ["W", 0.211, 13.147, 21.905], ["W", 2.039, 3.83, 22.226], ["W", 1.128, 10.65, 22.609], ["W", 0.206, 1.35, 22.959], ["W", 2.041, 8.164, 23.315], ["W", 1.122, 15.013, 23.683], ["W", 0.207, 5.686, 24.031], ["W", 2.039, 12.524, 24.404], ["W", 1.121, 3.208, 24.751], ["W", 0.216, 10.037, 25.112]], "upper_crystal": {"fills_the_heights_above_A": 25.289, "vectors_A": [[-2.7444, 0.0, 0.0], [0.0, -16.1587, 0.0], [-0.9148, 6.8364, 0.3588]], "atoms_A": [["W", 1.126, 13.773, 19.369]]}}, "run_times": ["r²SCAN relaxation between two leads, in our DFT code (109 atoms): 25 s on one H100.", "r²SCAN transmission in our DFT code (153 atoms): 317 s on one H100.", "PBEsol transmission in our DFT code (153 atoms): 290 s on one H100.", "LAK transmission in our DFT code (153 atoms): 332 s on one H100.", "PBEsol+SOC transmission in our DFT code (153 atoms): 1,901 s on one H100."]}